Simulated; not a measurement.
{"formula": "HfO2", "space_group": "P2_1/c", "property": "point defect", "of": {"defect": "Br on O's site", "site": ["O", "4e", 0.4302, 0.1667, 0.6556]}, "method": {"name": "r²SCAN supercell at one k-point, searched from several starting structures in PBEsol, corrected for its size, and set against HSE06's band edges, with the energies of the states that are stable or nearly so from a larger supercell of 144 atoms", "program": "VASP 6.6.1, with our DFT code for the band edges and the permittivity, and pydefect 0.10.1 for the correction", "known_error": "This sort of defect wasn't checked systematically, but donors' levels deeper than 0.1 eV were 0.4 eV from measured ones on average, and anion vacancies' 0.6 eV; formation energies were 0.5 eV off for Schottky and Frenkel pairs, nearly all in halides, and a like calculation of neutral oxygen vacancies was 0.8 eV off; those tests had no larger supercell."}, "notes": ["Only the nearest neighbours are listed, so longer bonds may be left out. An element's sites are numbered in the order in which the structure lists them. HSE06 often makes so wide a gap too narrow, by a few tenths of an eV or, in the widest, by over 2 eV, so levels may lie further from one edge or both than is given, and one just inside the true gap may be missed. The edges' error also passes into the formation energies of charged states, and of those with a shallow or localised carrier.", "The remaining notes are on the crystal's structure and ground state.", "The gap in r²SCAN is typically 20 to 30% too narrow, by our tests."], "caution": "Some of these results are doubtful; see the notes after them.", "structure": {"cell": {"a": 5.115, "b": 5.181, "c": 5.296, "beta": 99.48}, "sites": [["Hf", "4e", 0.2238, 0.0419, 0.2918], ["O", "4e", 0.0519, 0.7424, 0.5216], ["O", "4e", 0.4302, 0.1667, 0.6556]], "relaxed_in": "r²SCAN", "starting_structure": "a measured one from the Crystallography Open Database"}, "values": {"host_band_gap_eV": 5.69, "stable_charges": [1, 0, -1], "transition_levels": [{"charges": "+1/0", "above_valence_band_eV": 4.96, "below_conduction_band_eV": 0.73, "kind": "electron localised at the defect"}, {"charges": "0/-1", "above_valence_band_eV": null, "below_conduction_band_eV": null}], "formation_energy_with_fermi_level_at_valence_band_top_eV": {"+1": -0.63, "0": 4.33, "-1": 9.96}, "formation_energy_with_fermi_level_in_mid_gap_eV": 2.21, "growth_for_these_energies": {"favours_the_defect": "most", "chemical_potentials_from_elements_at_0_K_eV": {"Br": -1.93, "O": -5.57}, "in_equilibrium_with": ["solid HfBr (structure by analogy)", "solid HfBr₄ (structure by analogy)"]}, "unpaired_electrons": {"+1": 0, "0": 1, "-1": 0}, "capture_of_a_carrier": {"charge_before": 0, "captures": "hole", "zero_phonon_line_eV": 4.96, "relaxation_energy_eV": 0.81, "mean_phonon_energy_meV": 64, "huang_rhys_factor": 12.7, "classical_barrier_to_nonradiative_capture_eV": 5.33, "emission_peak_if_radiative_eV": 4.15, "emission_width_at_300_K_eV": 0.58}}, "ground_state": {"method": "r²SCAN", "program": "our DFT code", "energy_above_hull_meV_per_atom": 0, "magnetic_order": "none"}, "notes_on_the_results": {"notes": ["Charges from +1 to −1 were calculated, in a supercell of 72 atoms whose images lie 9.5 Å apart. There, at one mean-value k-point, away from Γ, VASP relaxed 29 defect structures with PBEsol, and then, with r²SCAN, the best at each charge that the defect held. A relaxation stops, often at its first step in the second functional, once it is predicted to gain under 4 meV more in the first or 8 meV in the second, and that gain is counted. One that runs out of steps may have up to 50 meV left. The size correction (after Kumagai and Oba) uses a static permittivity of 15 to 20 by axis. Each of two sites of O had its own search through the charges. The numbers here are for the site O2, on which the defect costs least in r²SCAN, to within 0.05 eV, at a charge of 0.", "Aligned by the mean electrostatic potential, HSE06's valence-band top lies 0.69 eV below r²SCAN's, and its conduction-band bottom 0.45 eV above r²SCAN's, whose gap is 4.55 eV with the supercell's settings. These values leave out spin–orbit coupling, which hardly changes the ground state's gap. Unless it is said below, a deep level stays put while those edges move, so its depth changes by that edge's shift.", "With r²SCAN, VASP also relaxed the states that are stable or nearly so in a larger supercell, of 144 atoms whose images lie 12.4 Å apart, and corrected them likewise. That changed their energies by −0.02 eV at +1, −0.07 eV at 0 with the electron trapped and +0.04 eV at −1. The results include those changes, while the structures, the relaxation that follows a capture and any other state's energy are the first cell's. Counting from the valence-band top, the first cell alone gave (+1/0) at 5.02 eV; (0/−1) unsettled at 5.53 eV.", "At the level (+1/0) the electron is localised on a single Hf (one with 1 Br and 6 O neighbours). Its energy is taken from the orbital that it fills, in the distorted cell with that orbital empty, since r²SCAN would spread it out, and moves with the conduction-band bottom from r²SCAN to HSE06. The level (0/−1) isn't settled, since if the localised electron comes out too deep, it comes out too near the conduction band. The crossing (+1/−1) doesn't depend on that, and lies 5.30 eV above the valence-band top.", "At a charge of +1, it has 4 Hf at 2.48 to 3.02 Å and 8 O at 2.61 to 2.95 Å, where O had 3 Hf at 2.04 to 2.14 Å and 5 O at 2.53 to 2.94 Å, and lies 0.8 Å off the site. At a charge of −1, it has 4 Hf at 2.44 to 2.83 Å and 6 O at 2.57 to 2.95 Å, where O had 3 Hf at 2.04 to 2.14 Å and 2 O at 2.57 to 2.93 Å, and lies 1.1 Å off the site. At a charge of 0 the defect has the localised electron. 44% of its orbital is on one Hf, with 23% in all on two more Hf nearby. The first Hf's 6 bonds to O, of 2.02 to 2.18 Å, change by between −0.02 and +0.09 Å, and its bond to Br, of 2.48 Å, hardly changes.", "At a charge of 0 the defect can capture a hole from the valence-band top, which frees 4.96 eV. The atoms then move, by 2.2 amu^½ Å in mass-weighted distance, and give 0.81 eV to phonons, so the emission peaks at 4.15 eV. Of that relaxation, 0.31 eV is the correction for the cell's size, mostly for the ions' polarisation beyond it. The motion and its forces are only those within the cell. By the forces that set off that motion, the phonons' mean energy is 64 meV, and so the Huang–Rhys factor is 13. That makes the band 0.53 eV wide at half its height in the cold, and 0.58 eV at 300 K. The two states' parabolas cross 5.3 eV up, which is the classical barrier to capture without light. Any error in HSE06's gap passes into these energies. Stiff modes rule the phonons' mean energy, so the Huang–Rhys factor is a lower bound. The hole is taken from its band's edge, though by this method it first traps itself in this crystal, by 0.40 eV, which would lower the zero-phonon line by as much. In our tests in GaN, this method's emission peaks were 0.15 to 0.9 eV too low.", "The levels on the other site are only for information, and are from r²SCAN's energies in the first supercell, counted from HSE06's valence-band top. On O1 it costs 0.92 eV more in mid-gap, and has (+1/0) at 4.97 eV; (0/−1) at 5.27 eV.", "These numbers aren't settled, and are only for information. Counted from the valence-band top, the runs put the level (0/−1) at 5.63 eV.", "Br₂ and O₂ are taken as no richer than at 1000 K and 1 bar, and all else is at 0 K. With the Fermi level less than 0.63 eV above the valence-band top its energy is below zero, so it would form until it had pushed the Fermi level back. The supercell's shape and volume were held, and the strain around this Br reaches its images, so the formation energies may be too high or too low.", "The functionals r²SCAN and HSE06 agree that this defect can turn positive (a donor level) or negative (an acceptor level), and that it is stable at a charge of +1, 0 and −1. A level counts here however deep it is, and needn't dope the crystal. The one level that can be compared is (+1/0): r²SCAN and HSE06 put it 87% and 91% of the way up their gaps, and differ by 4% of the gap. Levels that aren't settled in r²SCAN are left out of this comparison, and the functionals may differ more on those. These results aren't independent: the hybrid starts from r²SCAN's structures and spins and tries no other charge, and r²SCAN takes HSE06's band edges. The defect wasn't calculated in DD-RSH-CAM."]}, "run_times": {"this_property": ["Our DFT code, r²SCAN single point (12 atoms, 72 k-points): 15 s on 4 vCPUs (Intel Xeon).", "Our DFT code, HSE06 single point with band energies (12 atoms, 40 k-points, bands at 5 k-points): 63 s on 16 vCPUs (Intel Xeon).", "Our DFT code, r²SCAN single point with band energies (12 atoms, 126 k-points, bands at 4 k-points): 15 s on 4 vCPUs (Intel Xeon).", "Our DFT code, r²SCAN DFPT Γ-point phonons, permittivity and Born charges with their ground state (12 atoms, 72 k-points, further k-points of its own for the field's response): 29 s on 16 vCPUs (Intel Xeon).", "pydefect, finite-size charge corrections, 43 runs: 1 to 5 s each on 4 vCPUs (AMD EPYC), summing to 2.1 min.", "Its runs, timed or not, include those on the perfect crystal, and any on an element, but not those behind its hull of competing phases."]}}